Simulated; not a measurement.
{"formula": "C16H12Cl2O3", "space_group": "Cc", "property": "effective masses", "method": {"name": "r²SCAN+rVV10 without spin–orbit coupling or phonons, as the bare bands' conductivity masses, averaged over each edge's carriers at 300 K", "program": "The DFT code and BoltzTraP2 26.3.1"}, "notes": ["A carrier's mass is the harmonic mean over directions.", "The distance to the next band is the least at one k-point, among the states within 0.1 eV of the edge.", "A density-of-states mass gives the effective density of states at 300 K, and can lie under the conductivity mass where a band isn't parabolic.", "Values are capped at 50 mₑ. A heavier mass is only rough, and the interpolation's noise can make it far too light.", "Coordinates of k are in the reciprocal axes of the conventional cell.", "The remaining notes are on the crystal's structure and ground state.", "In a crystal of molecules, the gap in r²SCAN+rVV10 was typically 35 to 45% narrower than by G₀W₀ in our tests."], "values": {"electron_mass_mₑ": 11, "electron_masses_by_direction_mₑ": {"along c": 4.1, "along b": 25, "normal to the bc plane": "over 50"}, "electron_density_of_states_mass_mₑ": 11, "effective_density_of_conduction_states_at_300_K_per_cm3": 9.2e+20, "conduction_bottom_at": "near k = (0.67, 0, −0.38)", "distance_to_the_next_conduction_band_eV": 0.0, "hole_mass_mₑ": "over 50", "hole_masses_by_direction_mₑ": {"along c": 26, "along b": "over 50", "normal to the bc plane": "over 50"}, "hole_density_of_states_mass_mₑ": 15, "effective_density_of_valence_states_at_300_K_per_cm3": 1.5e+21, "valence_top_at": "Γ", "distance_to_the_next_valence_band_eV": 0.0}, "structure": {"cell": {"a": 34.512, "b": 7.086, "c": 5.54, "beta": 97.21}, "sites": [["C", "4a", 0, 0.1685, 0], ["C", "4a", 0.0165, 0.3298, 0.5674], ["C", "4a", 0.0386, 0.1854, 0.9575], ["C", "4a", 0.0463, 0.2661, 0.7397], ["C", "4a", 0.2058, 0.2616, 0.2145], ["C", "4a", 0.214, 0.1808, -0.0028], ["C", "4a", 0.2354, 0.3308, 0.3848], ["C", "4a", 0.2525, 0.1712, 0.952], ["C", "4a", 0.2739, 0.3179, 0.3382], ["C", "4a", 0.2828, 0.24, 0.1203], ["C", "4a", 0.3235, 0.2334, 0.0589], ["C", "4a", 0.356, 0.2933, 0.2519], ["C", "4a", 0.3957, 0.2358, 0.1885], ["C", "4a", 0.4287, 0.3007, 0.3816], ["C", "4a", 0.4693, 0.27, 0.329], ["C", "4a", 0.478, 0.1894, 0.1115], ["H", "4a", 0.0233, 0.3928, 0.4002], ["H", "4a", 0.0623, 0.137, 0.0897], ["H", "4a", 0.1904, 0.1277, 0.8673], ["H", "4a", 0.2283, 0.393, 0.5519], ["H", "4a", 0.2598, 0.1096, 0.7846], ["H", "4a", 0.2967, 0.3681, 0.4748], ["H", "4a", 0.3515, 0.235, 0.4291], ["H", "4a", 0.3549, 0.4476, 0.2709], ["H", "4a", 0.3891, 0.0198, 0.8045], ["H", "4a", 0.4005, 0.297, 0.0135], ["H", "4a", 0.4551, 0.141, -0.0259], ["H", "4a", 0.493, 0.3949, 0.6668], ["O", "4a", 0.33, 0.1859, 0.8553], ["O", "4a", 0.3982, 0.036, 0.1611], ["O", "4a", 0.4218, 0.3723, 0.5719], ["Cl", "4a", 0.0941, 0.2875, 0.6781], ["Cl", "4a", 0.1582, 0.2756, 0.2776]], "relaxed_in": "r²SCAN+rVV10", "starting_structure": "a measured one from the Crystallography Open Database"}, "ground_state": {"method": "r²SCAN+rVV10", "program": "dft", "energy_above_hull_meV_per_atom": 236, "magnetic_order": "none"}, "notes_on_the_results": {"notes": ["Electrons, whose edge lies at a point near k = (0.67, 0, −0.38): 4.08 mₑ along c, 25.4 along b and 760 normal to the bc plane, with a harmonic mean of 10.5. Their density-of-states mass, with all bands and valleys, is 11.1 mₑ. At the edge's own wavevector, the next band lies 0.10 eV higher. Among the states within 0.1 eV of the edge, that vertical distance falls to zero.", "Holes, whose edge lies at Γ: 26.1 mₑ along c, 99 along b and 510 normal to the bc plane, with a harmonic mean of 59. Their density-of-states mass, with all bands and valleys, is 15.4 mₑ. At the edge's own wavevector, the next band lies 0.17 eV lower. Among the states within 0.1 eV of the edge, that vertical distance falls to zero.", "The remaining notes are on the crystal's structure and ground state.", "Its volume ends 7% smaller than in the measured structure from which it began. The calculation leaves out thermal and zero-point expansion."], "on_the_method": {"known_error": "We have no test on crystals of molecules or on bands as narrow as its electrons' and holes', whose masses depend strongly on the functional, and whose real carriers often hop as small polarons."}}, "run_times": {"this_property": ["r²SCAN+rVV10 single point with band energies, 7 runs (66 atoms, 20 k-points): from 14 s (bands at 1 k-point) to 5.1 min (bands at 320 k-points) on 16 vCPUs, summing to 11 min.", "BoltzTraP2, band interpolation and Boltzmann transport (66 atoms, 8 bands, 298 irreducible k-points): 15 s on 4 vCPUs (AMD EPYC).", "Together these used 3.0 vCPU-hours."]}}